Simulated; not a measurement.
{"formula": "TaTe2", "space_group": "C2/m", "property": "phonon-limited electrical resistivity", "method": {"name": "An attempt at harmonic phonons and their coupling to the electrons by linear response in r²SCAN, without spin–orbit coupling, and then at the Boltzmann equation, whose result our own script scales to the converged plasma energy", "program": "dft", "known_error": "In our tests, several metals that have been made had an imaginary phonon in PBEsol, and of the 48 that didn't, three had one in r²SCAN."}, "notes": ["The DFT code relaxed the crystal again in r²SCAN, where its volume is 4.5% larger and its cell's proportions change by 3%. Linear response gave its harmonic phonons and their coupling to the electrons, on a mesh that stands for a supercell 11 Å wide. The electrons' smearing of 0.4 eV, with which the phonons were calculated, can hide a weak charge-density wave. For the sums over the Fermi surface, the phonons and their coupling were interpolated onto a much denser mesh.", "Spin–orbit coupling is left out, which may matter with Ta.", "The second relaxation and the linear response have no dispersion forces."], "caution": "Some of these results are doubtful; see the notes after them.", "values": {"resistivity_300K_microohm_cm": null}, "structure": {"cell": {"a": 14.876, "b": 3.662, "c": 9.475, "beta": 111.43}, "sites": [["Ta", "2a", 0, 0, 0], ["Ta", "4i", 0.3611, 0, 0.71], ["Te", "4i", 0.0058, 0, 0.3064], ["Te", "4i", 0.295, 0, 0.3804], ["Te", "4i", 0.3525, 0, 0.986]], "relaxed_in": "r²SCAN+rVV10", "starting_structure": "a measured one from the Crystallography Open Database"}, "ground_state": {"method": "r²SCAN+rVV10", "program": "dft", "energy_above_hull_meV_per_atom": 0, "magnetic_order": "none"}, "notes_on_the_results": {"notes": ["No value is given. In r²SCAN it has an imaginary harmonic phonon, of 2.6i meV at q = (1, 0.2, 0) in the reciprocal axes of the cell that is given. The crystal may distort, or be held by its atoms' own motion, or the functional may be wrong. A mode this small can also come from too few k-points. In that phonon, Ta has 64% of the atoms' mean square displacement and Te 36%. That displacement is 77% along b and 23% in the plane of a and c. Of the mean square motion between Ta and its nearest neighbours (Te), 11% is along the bonds and the rest across them. The run stops at the first phonon past about 2.5i meV, so any that it hadn't reached may be more strongly imaginary. There were 2 runs, in which the phonons' mesh, the k-points and the Fermi surface's mesh stood for supercells of the following widths. At 11, 33 and 88 Å, some phonons came out imaginary between the calculated wavevectors, and λ was 0.51. At 13, 27 and 107 Å, a calculated phonon was imaginary, at 2.6i meV. The last run that gave numbers is the one at 11, 33 and 88 Å.", "The run's numbers follow all the same. They may be far off.", "By the Boltzmann equation, phonons give a perfect crystal 133 μΩ cm at 300 K, as the inverse of its mean conductivity. Its principal values are 62.7 along b, 289 at 25° to c and 322 at 48° to a.", "Carriers, in r²SCAN: a plasma energy of 2.22 eV, 0.37 states per eV per atom at the Fermi level, and a root mean square speed of 0.38 × 10⁶ m/s. The plasma energy is a root mean square over directions. Its principal values are 1.30 at 46° to a, 1.40 at 23° to c and 3.34 along b.", "Scattering: λ = 0.51, and λ_tr = 0.58 with each collision counted by how much it turns the current. Half of λ_tr comes from phonons under 7.1 meV. The lifetime, by Drude's formula, is 7.45 fs.", "In μΩ cm, the resistivity is 1207 λ_tr over the square of the plasma energy in eV, times 0.99 for how fully 300 K excites the phonons, and times 0.95 for the rest: the current favours the states that scatter least, and the bands change within kT of the Fermi level. With only the temperature and the phonons' excitation changed, as in Ziman's formula, it rises by 0.343% per K at 300 K, and falls to 28.9 μΩ cm at 77 K, where that formula errs high. Half of the resistivity at 77 K comes from phonons under 6.1 meV.", "The mean free path, weighted by the current, is 3.20 nm. A square wire 8 nm wide along b, the best of three directions at right angles, would have 75.0 μΩ cm, if its walls scatter every electron diffusely. Wires in other directions may differ: in our two tests on cubic metals, they gave up to 7% more in NiAl, and about twice as much in ReO₃.", "By Drude's formula, the resistivity is scaled from the plasma energy on the Fermi surface's mesh to the converged one. The mean free path isn't scaled, and its change with the mesh isn't given. With an eighth of the points on the mesh for the Fermi surface, the resistivity comes out 6% higher, and changes by up to 8% along single directions, and the wire's differs by 6%. That is usually mostly the coarser mesh's own error, and no error bar. The full mesh's density of states is within 3% of the converged one. These numbers are from the run at 11, 33 and 88 Å. The phonons were calculated directly at none of the wavevectors that would double the primitive cell, so an instability there could be missed. The usual correction of the interpolated phonons, from a finer mesh of k-points, couldn't be had, so they are interpolated plainly, which can put λ a fifth or more off."]}, "run_times": {"this_property": ["r²SCAN single point (9 atoms, 60 k-points): 5 s on 4 vCPUs (AMD EPYC 9R45).", "r²SCAN relaxation (9 atoms, 180 k-points, 7 steps): 81 s on 4 vCPUs (Intel Xeon Platinum 8259CL).", "r²SCAN relaxation (9 atoms, 400 k-points, 4 steps): 3 s on one H100 GPU.", "r²SCAN DFPT electron–phonon coupling with its ground state, Boltzmann resistivity and Eliashberg equations (9 atoms, 243 k-points, 9-point q-mesh, 4,608-point fine k- and q-mesh): 1.7 h on 60 vCPUs (AMD EPYC).", "r²SCAN DFPT electron–phonon coupling with its ground state, Boltzmann resistivity and Eliashberg equations, stopped early after an imaginary phonon (9 atoms, 80 k-points, 10-point q-mesh): 9.2 min on 60 vCPUs (AMD EPYC).", "Together these used 109 vCPU-hours and 3 s of an H100."]}}